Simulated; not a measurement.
{"formula": "Mg3BN3", "space_group": "P6_3/mmc", "property": "point defect", "of": {"defect": "Si on B's site"}, "method": {"name": "DD-RSH-CAM supercell at one k-point, with the atoms held where r²SCAN left them after a search in PBEsol, and corrected for its size", "program": "VASP 6.6.1, with our DFT code for the band gap and the permittivities, and pydefect 0.10.1 for the correction", "known_error": "Seventeen donors' levels were 0.19 eV from measured ones on average, but the six deeper than 0.1 eV were 0.4 off and the worst 1.7."}, "notes": ["Charges from +1 to −1 were calculated, in a supercell of 126 atoms whose images lie 10.6 Å apart. There, at one mean-value k-point, away from Γ, VASP relaxed seven defect structures with PBEsol, and then, with r²SCAN, the best at each charge that the defect held. A relaxation stops, often at its first step in the second functional, once it is predicted to gain under 4 meV more in the first or 8 meV in the second, and that gain is counted. One that runs out of steps may have up to 50 meV left. The size correction (after Kumagai and Oba) uses a static permittivity of 6.3 to 13.6 by axis.", "Only the nearest neighbours are listed, so longer bonds may be left out.", "The remaining notes are on the crystal's structure and ground state.", "The gap in r²SCAN is typically 20 to 30% too narrow, by our tests."], "caution": "The crystal's structure or ground state is in some doubt; see the notes after the results.", "values": {"host_band_gap_eV": 3.54, "stable_charges": [1, 0, -1], "transition_levels": [{"charges": "+1/0", "above_valence_band_eV": 1.17, "below_conduction_band_eV": 2.37}, {"charges": "0/-1", "above_valence_band_eV": 2.27, "below_conduction_band_eV": 1.27}]}, "structure": {"cell": {"a": 3.535, "c": 16.006}, "sites": [["Mg", "2b", 0, 0, 0.25], ["Mg", "4f", "1/3", "2/3", 0.1227], ["B", "2a", 0, 0, 0], ["N", "2c", "1/3", "2/3", 0.25], ["N", "4e", 0, 0, 0.0837]], "relaxed_in": "r²SCAN", "starting_structure": "a measured one from the Crystallography Open Database"}, "ground_state": {"method": "r²SCAN", "program": "our DFT code", "energy_above_hull_meV_per_atom": 16, "magnetic_order": "none"}, "notes_on_the_results": {"notes": ["VASP then ran DD-RSH-CAM on three of the defect's structures and on the perfect cell, with the atoms held. Those are the states that were stable in r²SCAN or might become so, and the hybrid hasn't tested any other charge. The valence-band top is the perfect cell's highest level, moved by r²SCAN's step from its k-point to the true top, and the gap of 3.5 eV is DD-RSH-CAM's by our DFT code. DD-RSH-CAM's share of exact exchange falls from 100% at short range to 26% at long range, which is the inverse of the crystal's electronic permittivity, and is half way between at 0.4 Å.", "As the Fermi level rises through the gap, the defect's charge goes from +1 to 0, then −1. (+1/0) lies 1.17 eV above the valence-band top and 2.37 eV below the conduction-band bottom. (0/−1) lies 2.27 eV above the valence-band top and 1.27 eV below the conduction-band bottom.", "Counting from the valence-band top, the study from r²SCAN's energies, in HSE06's gap of 2.5 eV, has (+1/0) at 0.53 eV; (0/−1) at 1.52 eV. That puts (+1/0) 2.01 eV and (0/−1) 1.02 eV below HSE06's conduction-band bottom.", "At a charge of +1, it has 2 N at 1.59 Å, where B had 2 N at 1.34 Å. At a charge of 0, with one unpaired electron and 73% of the atoms' spin on one Si and two N, it has 2 N at 1.63 Å, where B had 2 N at 1.34 Å, and lies 0.4 Å off the site. At a charge of −1, it has 2 N at 1.66 Å, where B had 2 N at 1.34 Å, and lies 0.7 Å off the site.", "The remaining notes are on the crystal's structure and ground state.", "Only estimates put some other structures of this formula higher, so one may still be lower. They rest partly on a stored DFT result in our DFT code's r²SCAN+rVV10, shifted by a fit to the scale of our DFT code's r²SCAN, and partly on a structure that a learned potential relaxed, and DFT didn't."]}, "run_times": {"this_property": ["Our DFT code, r²SCAN DFPT permittivity and Born charges with their ground state (14 atoms, 128 k-points, further k-points of its own for the field's response): 10 s on 16 vCPUs (AMD EPYC).", "Our DFT code, RPA@r²SCAN dielectric matrix at one q-point with its ground state (14 atoms, 9 k-points, 723 empty bands, 150 eV screening cutoff): 11 s on 16 vCPUs (AMD EPYC).", "Our DFT code, DD-RSH-CAM single point (14 atoms, 98 k-points): 20 s on 16 vCPUs (AMD EPYC).", "Our DFT code, r²SCAN single point (14 atoms, 98 k-points): 6 s on 4 vCPUs (AMD EPYC).", "Our DFT code, HSE06 single point (14 atoms, 98 k-points): 17 s on 16 vCPUs (AMD EPYC).", "Our DFT code, r²SCAN single point with band energies (14 atoms, 128 k-points, bands at 4 k-points): 8 s on 4 vCPUs (AMD EPYC).", "Our DFT code, r²SCAN DFPT Γ-point phonons, permittivity and Born charges with their ground state (14 atoms, 128 k-points, further k-points of its own for the field's response): 18 s on 16 vCPUs (AMD EPYC).", "pydefect, finite-size charge corrections, 8 runs: 2 to 5 s each on 4 vCPUs (AMD EPYC), summing to 29 s.", "Its runs, timed or not, include those on the perfect crystal, and the semilocal search for the defect's structures."]}}